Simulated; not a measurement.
{"formula": "Sr2Co2GaC", "space_group": "Immm", "property": "magnetic ordering temperature, exchange couplings and magnons", "method": {"name": "r²SCAN linear response, with a classical Monte Carlo", "program": "The DFT code and UppASD 6.0.2"}, "notes": ["The spins are turned slightly, with all the electrons free to relax, and the energy is mapped on E = −Σ J e·e over pairs of unit vectors, so a positive J favours parallel spins.", "The Curie–Weiss temperature is much rougher than an ordering temperature, and can have the wrong sign where couplings compete.", "A coupling's neighbours are the number of such pairs that an atom of its first site has, on average.", "The remaining notes are on the crystal's structure and ground state.", "r²SCAN puts the magnetic metals Cr, Fe and Co too low in energy beside many of their compounds, so one that has been made can seem unstable, most of all where that element is among its competing phases.", "r²SCAN can give a metal moments that are too large, or that the real one lacks, and can choose the wrong order."], "caution": "Some of these results are doubtful; see the notes after them.", "structure": {"cell": {"a": 4.164, "b": 6.083, "c": 9.455}, "sites": [["Sr", "4i", 0, 0, 0.3123], ["Co", "4g", 0, 0.2068, 0], ["Ga", "2b", 0, 0.5, 0.5], ["C", "2d", 0.5, 0, 0.5]], "relaxed_in": "r²SCAN", "starting_structure": "a calculated one, made by putting other elements into a structure from the Materials Project or the Crystallography Open Database and relaxing it with the learned potential PET-OMat"}, "values": {"neel_temperature_K": 264, "mean_field_temperature_K": 789, "curie_weiss_temperature_K": -759, "model_keeps_the_order": true, "magnon_bandwidth_meV": 428, "fastest_magnon_speed_km_per_s": 160, "mean_spins_with_what_they_induce_μB": {"Co": 0.99}, "chief_couplings": [{"pair": "Co–Co", "distance_Å": 2.52, "neighbours": 1, "spins": "parallel", "J_meV": 8.0}, {"pair": "Co–Co", "distance_Å": 3.57, "neighbours": 1, "spins": "opposed", "J_meV": -136.0}, {"pair": "Co–Co", "distance_Å": 4.16, "neighbours": 2, "spins": "opposed", "J_meV": -18.2}, {"pair": "Co–Co", "distance_Å": 5.48, "neighbours": 1, "spins": "parallel", "J_meV": 3.3}, {"pair": "Co–Co", "distance_Å": 5.48, "neighbours": 1, "spins": "parallel", "J_meV": 1.6}, {"pair": "Co–Co", "distance_Å": 5.99, "neighbours": 8, "spins": "half opposed", "J_meV": 0.36}, {"pair": "Co–Co", "distance_Å": 6.08, "neighbours": 2, "spins": "opposed", "J_meV": -9.5}, {"pair": "Co–Co", "distance_Å": 7.37, "neighbours": 4, "spins": "parallel", "J_meV": -2.8}]}, "ground_state": {"method": "r²SCAN", "program": "dft", "energy_above_hull_meV_per_atom": 93, "magnetic_order": "antiferromagnetic"}, "notes_on_the_results": {"notes": ["The state that began with all its spins parallel has lost its moments, and lies 78 meV per spin above this order in r²SCAN, which is far less than parallel spins do in the model. So its spins don't follow the model, and none of these values can be relied on.", "In this calculation it is a metal.", "All of one atom's couplings add up to: Co +204 meV. In such a sum each counts as positive where it favours this order. The model fades them out between 12 and 24 Å, and each sum is of the faded ones, though the chief couplings are given whole. In the model, parallel spins lie 200 meV per spin above this order, with the structure held.", "In the model this order is stable against every small turn, so no spiral, canting or other order lies lower. But the DFT code, with all the couplings that its k-mesh gives and none faded out, warned that the order is unstable. So it is doubtful that the order holds, though the model keeps it.", "In one direction its order has next to no stiffness, since its layers or chains are hardly coupled or since couplings cancel, and a lone layer or chain of such spins never quite orders. So the Monte Carlo's figure is only an estimate: the temperature at which the order spreads across the finite sample that was simulated, or across one of its layers. Whether and where the real crystal orders would depend on its anisotropy and on quantum fluctuations, which are left out.", "The magnons are from linear spin-wave theory without anisotropy. The long waves' speed in the slowest direction couldn't be settled. The higher magnons would be broadened by the electrons' spin flips. The model holds these small moments at a fixed size, so its magnons may be far off.", "The response is on a k-mesh of 484 points, with a smearing of 0.1 eV.", "Moments this small change their size as they turn, which the model leaves out, so the temperatures may be wrong by a factor of two or more.", "A metal's distant couplings converge slowly. In our test on 142 metals of up to 16 atoms, by the force theorem, a k-mesh 1.5 times as fine, with the couplings faded out by 36 Å, changed the mean-field temperature by a median 1%. It changed those stiffnesses and magnon speeds that we would give as values by a median 3%, and one in ten by over 14%, and it reversed the order's stability against small turns in 9 of the metals."]}, "run_times": {"this_property": ["r²SCAN single point (12 atoms, 84 k-points, spin-polarised, light settings): 29 s on 4 vCPUs (Intel Xeon).", "r²SCAN single point with exchange couplings (12 atoms, 484 k-points, spin-polarised): 9.9 min on 16 vCPUs (Intel Xeon).", "UppASD, classical Heisenberg Monte Carlo temperature scan with the model's ground state and spin waves (4 spins and 1,916 couplings per cell, supercells of some thousands of spins): 7.5 min on 2 vCPUs (AMD EPYC).", "Together these used 2.9 vCPU-hours."]}}